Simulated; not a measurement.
{"formula": "La4Sb3", "space_group": "I-43d", "property": "electron–phonon coupling and superconductivity", "method": {"name": "Harmonic phonons and their coupling to the electrons by linear response in r²SCAN, without spin–orbit coupling, and then the isotropic Eliashberg equations, with an assumed μ* of 0.13, the conventional value (arXiv:cond-mat/9604124), which we take at the phonons' root mean square energy", "program": "dft", "known_error": "In our tests on 39 superconductors it gave 0.3 to 5.5 times the measured transition temperature, and typically 1.3 times, on 20 its λ was typically 1.5 times the value inferred from experiment, and a few metals that hardly superconduct, or don't, got transitions of up to 12 K."}, "notes": ["The mesh of phonons stands for a supercell 17 Å wide. The electrons' smearing of 0.4 eV, with which the phonons were calculated, can hide a weak charge-density wave. For the sums over the Fermi surface, the phonons and their coupling were interpolated onto a much denser mesh.", "Spin fluctuations are left out, and if they are strong here they would lower the transition, or remove it.", "Our own script gets the gap at 0 K, which is Δ and not 2Δ, from the isotropic transition by Mitrović's fit, the coherence length from that gap, and the penetration depth from λ and the plasma energy, as means over directions for a crystal without defects."], "values": {"electron_phonon_coupling_lambda": 0.69, "lambda_by_the_element_that_moves": {"La": 0.43, "Sb": 0.26}, "three_lowest_branches_share_of_lambda_percent": 11, "most_strongly_coupled_share_of_the_zone_that_gives_half_of_lambda_percent": 48, "superconducting_temperature_K": 2.6, "superconducting_temperature_at_other_mu_star_K": {"0.10": 3.6, "0.16": 1.8}, "superconducting_temperature_anisotropic_K": 2.6, "superconducting_temperature_by_mcmillans_formula_K": 2.8, "superconducting_temperature_by_allen_and_dynes_formula_K": 2.9, "superconducting_gap_meV": 0.41, "gap_spread_percent": 20, "london_penetration_depth_nm": 120, "coherence_length_nm": 64, "sommerfeld_coefficient_with_phonon_enhancement_mJ_per_K2_per_mol_of_formula_units": 33, "states_of_both_spins_at_fermi_level_per_eV_per_atom": 1.2, "plasma_energy_eV": 2.1, "root_mean_square_fermi_speed_1e6_m_per_s": 0.21, "coupling_weighted_logarithmic_mean_phonon_energy_meV": 9.5, "coupling_weighted_root_mean_square_phonon_energy_meV": 11, "lambda_times_mean_square_phonon_energy_meV2": 79, "phonon_energy_below_which_half_of_lambda_lies_meV": 9.4, "highest_phonon_energy_meV": 18}, "measured": ["Measured: superconducting temperature 0.25 K (anti-Th3P4 type)."], "structure": {"cell": {"a": 9.675}, "sites": [["La", "16c", 0.0708, 0.0708, 0.0708], ["Sb", "12a", 0.375, 0, 0.25]], "relaxed_in": "r²SCAN+rVV10", "starting_structure": "a measured one from the Crystallography Open Database"}, "ground_state": {"method": "r²SCAN+rVV10", "program": "dft", "energy_above_hull_meV_per_atom": 0, "magnetic_order": "none"}, "notes_on_the_results": {"notes": ["The values aren't for the structure given, but for the one to which it relaxes again in r²SCAN without dispersion forces, where its volume is 1.5% larger.", "The anisotropic transition temperature is from equations that let the gap vary over the Fermi surface, and follow the density of states away from the Fermi level. At a quarter of that temperature, the middle 90% of the states at the Fermi level have gaps of 0.36 to 0.44 meV, a spread of 20% of their mean.", "With an eighth of the points on the mesh for the Fermi surface, λ comes out 10% higher, and the transition 0.9 K higher. That is usually mostly the coarser mesh's own error, and no error bar. The density of states on the mesh for the Fermi surface is 4% above the converged one, so λ is probably about as much too high. The figure that is given for the states at the Fermi level is the converged one, and not the mesh's. The phonons' own mesh wasn't refined."]}, "run_times": {"this_property": ["r²SCAN single point, 2 runs (14 atoms): 15 s (3×3×3 k-mesh) and 39 s (6×6×6 k-mesh) on 4 vCPUs (AMD EPYC).", "r²SCAN relaxation (14 atoms, 5×5×5 k-mesh, 5 steps): 15 s on 16 vCPUs (AMD EPYC).", "r²SCAN DFPT electron–phonon coupling with its ground state, Boltzmann resistivity and Eliashberg equations (14 atoms, 4×4×4 k-mesh, 2×2×2 q-mesh, 10×10×10 fine k- and q-mesh): 8.7 h on 60 vCPUs (Intel Xeon).", "Together these used 519 vCPU-hours."]}}